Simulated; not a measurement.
{"formula": "Hf9Mo4P", "space_group": "P6_3/mmc", "property": "relaxed structure and formation energy", "method": {"name": "r²SCAN", "program": "dft", "known_error": "On alloys and other crystals with few anions or none in our tests, it missed measured formation enthalpies by 0.05 eV per atom and volumes by 1.5% on average. Its competing phases and elements may have used any of our builds. Put on one zero, their energies agreed within 0.13 meV per atom in nine of ten, but about one magnetic run in fifty ended in another state."}, "notes": ["A learned potential took the relaxation's first steps, and DFT finished it. No distortion of lower symmetry was looked for, except any that an order of spins or orbitals brings, so the crystal may be unstable against one.", "The values with spin–orbit coupling rest on a further run, with no atom moved. All the others leave it out.", "The hull is built from a list of measured and predicted phases of these elements, in the same method. Most of those were relaxed by a learned potential and then loosely by DFT, which in a few left the potential's cell as it was.", "In our tests the cohesive energies of 22 transition metals missed by 0.4 eV per atom on average, and a compound carries its elements' errors in proportion.", "The states at the Fermi level are averaged over about 0.1 eV.", "A label such as Hf1 counts that element's sites, in the structure's order.", "Our list of phases has no other structure of this formula, so none was compared."], "values": {"formation_energy_eV_per_atom": -0.324, "energy_above_hull_meV_per_atom": 0, "cohesive_energy_eV_per_atom": 6.26, "band_gap_eV": 0.0, "states_at_fermi_level_per_eV_per_atom": 0.57, "unenhanced_sommerfeld_coefficient_mJ_per_K2_per_mol_of_atoms": 1.35, "density_g_per_cm3": 12.13, "volume_Å3_per_atom": 19.76, "magnetic_order": "none", "formation_energy_with_spin_orbit_eV_per_atom": -0.328, "band_gap_with_spin_orbit_eV": 0.0, "states_at_fermi_level_with_spin_orbit_per_eV_per_atom": 0.58, "dimensions_of_bonding": 3, "is_polar": false, "nearest_neighbours_Å": {"Hf–P": 2.67, "Mo–Mo": 2.7, "Hf–Mo": 2.87}, "neighbours": {"Hf1": "2 Mo at 2.90 Å, 1 P at 3.08 Å and 10 Hf (8 at 3.22 and 2 at 3.29 Å)", "Hf2": "1 P at 2.67 Å, 4 Mo (1 at 2.87, 1 at 2.98 and 2 at 3.10 Å) and 9 Hf at 3.06 to 3.51 Å", "Mo1": "6 Mo at 2.70 Å and 6 Hf at 2.98 Å [icosahedron]", "Mo2": "4 Mo (2 at 2.70 and 2 at 2.84 Å) and 8 Hf (2 at 2.87, 2 at 2.90 and 4 at 3.10 Å) [icosahedron]", "P": "9 Hf (6 at 2.67 and 3 at 3.08 Å)"}, "lowest_mixture_of_other_formulas": [{"formula": "HfMo2", "space_group": "Fd-3m", "share_of_atoms": 0.429, "formation_energy_eV_per_atom": -0.166, "structure_is_from": "the Materials Project"}, {"formula": "Hf3P", "space_group": "P4_2/n", "share_of_atoms": 0.286, "formation_energy_eV_per_atom": -0.86, "structure_is_from": "the Materials Project"}, {"formula": "Hf", "share_of_atoms": 0.286}], "energy_above_that_mixture_meV_per_atom": -8}, "structure": {"cell": {"a": 8.627, "c": 8.583}, "sites": [["Hf", "6h", 0.5396, 0.0792, 0.25], ["Hf", "12k", 0.1978, 0.3956, 0.047], ["Mo", "2a", 0, 0, 0], ["Mo", "6h", 0.8902, 0.7804, 0.25], ["P", "2c", "1/3", "2/3", 0.25]], "relaxed_in": "r²SCAN", "before_relaxation": {"source": "a calculated one from the Materials Project", "space_group": "P6_3/mmc", "cell": {"a": 8.64, "c": 8.631}, "sites": [["Hf", "6h", 0.5391, 0.0782, 0.25], ["Hf", "12k", 0.1979, 0.3958, 0.0467], ["Mo", "2a", 0, 0, 0], ["Mo", "6h", 0.8894, 0.7788, 0.25], ["P", "2c", "1/3", "2/3", 0.25]]}}, "notes_on_the_results": {"notes": ["The formation energy is relative to hcp Hf, bcc Mo and black P (measured enthalpies usually start from red P or else from white P, which lies higher).", "The relaxed crystal is itself among the listed phases, one from the Materials Project, and the Materials Project or the COD lists a sample in its space group.", "No lower state came from starting with parallel or opposed spins."]}, "run_times": {"relaxation_and_ground_state": ["The learned potential PET-MAD, first guess at the structure, which DFT may not use (28 atoms): 15 s on 4 vCPUs (AMD EPYC).", "r²SCAN single point, 2 runs (28 atoms): 26 s (4×4×4 k-mesh, light settings) and 34 s (3×3×3 k-mesh, spin-polarised) on 4 vCPUs (AMD EPYC).", "r²SCAN single point, 9 runs: from 16 s (28 atoms, 4×4×4 k-mesh, spin-polarised, light settings) to 87 s (56 atoms, 32 k-points, spin-polarised, light settings) on 16 vCPUs (AMD EPYC), summing to 5.5 min.", "r²SCAN relaxation (28 atoms, 5×5×5 k-mesh, 5 steps): 26 s on 16 vCPUs (AMD EPYC).", "r²SCAN single point with band energies (28 atoms, 5×5×5 k-mesh, bands at 58 k-points): 37 s on 16 vCPUs (AMD EPYC).", "r²SCAN single point with density of states (28 atoms, 4×4×4 k-mesh, 8×8×8 k-mesh for the density of states): 33 s on 16 vCPUs (AMD EPYC).", "r²SCAN+SOC single point with density of states (28 atoms, 4×4×4 k-mesh, 8×8×8 k-mesh for the density of states): 2.1 min on 16 vCPUs (AMD EPYC).", "Together these used 2.5 vCPU-hours."]}}